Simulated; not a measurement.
{"molecule": "SiF3(OAc)", "what": "The cross section and rate for the ionisation of (acetato)trifluorosilane by electrons, with its polarisability, in the gas", "formula": "C2H3F3O2Si", "ligands": {"OAc": "acetato"}, "about": "Each species is calculated as one molecule in vacuum, in its lowest form found. Molecules are chosen to fill series, and some have never been made.", "series": ["The ions of Si(OAc)X3, in the gas", "The ions of SiF3X, in the gas"], "method": {"structure": "The lowest form found of the neutral, a singlet, from starts that the learned potential OrbMol-v2 proposed. It was relaxed in ωB97X-D3(BJ), in PySCF.", "cross_section": "The binary-encounter-Bethe (BEB) model of Kim and Rudd (Phys. Rev. A 50, 3954), a formula with no fitted constant, on the binding and kinetic energies of Hartree–Fock orbitals from PySCF 2.15.1. Those are in def2-TZVP. The level with the largest share (99%) of the orbital that ωB97X-D3(BJ)'s ion lacks is moved to ωB97M-V's vertical ionisation energy, as is any that lies above that, and the others keep Hartree–Fock's energies, which are often too deep. The rates depend strongly on those levels, so they're rougher than the peak. It's the total over all the ions that a collision gives, but leaves out excitation followed by autoionisation. Orbitals of like energies are listed together. Atoms beyond Ne have that basis uncontracted, and SBKJC core potentials, after Huo and Kim (Chem. Phys. Lett. 319, 576). Ionisation from those cores is left out.", "on_G₀W₀'s_levels": "The same sum, on ωB97X-D3(BJ)'s orbitals in that basis, with their binding energies from PySCF's G₀W₀ (density-fitted, by analytic continuation), and with no level moved. Each estimates a band of the photoelectron spectrum, without spin–orbit coupling, though beyond about 20 eV a real band often breaks up into satellites. Levels that DFT puts deeper than 40 eV only keep DFT's energies, and are marked so. A level's make-up is Löwdin's, in the free atoms' orbitals.", "dipole_and_polarisability": "ωB97M-V without its VV10 term, in PySCF, with all electrons in x2c-TZVPPall and diffuse functions. The polarisability is the electronic part alone, from the dipole in small static fields."}, "checks_against_measurements": ["On 13 measured peak cross sections of main-group molecules (etchants, CO2 and halides of Si, Ga, Ge and Sn), BEB on Hartree–Fock's levels is off by a mean of 1.54 Å² (20.6%), and it misses the limits that were set beforehand (20% in values, 50% in their differences, and 85% of those with the right sign). Its mean signed error is -9.8%, and its largest is 3.71 Å². Its differences between related molecules are 38% off, and 10 of the 11 that are clearly not zero have the right sign. On those 13, BEB on G₀W₀'s levels is off by 22.7%, and misses the limits too. On 7 more (alcohols, oxides of nitrogen and C2H2), which are too few to judge, the two are off by 12.5% and 20.6%, or 16.1% and 19.5% with a rough value for SiMe4.", "The rates, and the cross sections away from the peak, aren't checked.", "On 240 measured photoelectron bands up to 20 eV, of 50 small closed-shell molecules with no metal (matched in order), G₀W₀ is off by a mean of 0.24 eV (1.6%) and at most 1.0 eV, which passes the limit of 3% that was set beforehand. On 58 measured first bands of closed shells, many with heavy atoms, G₀W₀ is off by a mean of 0.15 eV (1.3%) and at most 0.5 eV, which passes the limit of 3% that was set beforehand. Radicals' aren't checked.", "On 16 measured polarisabilities (of hydrides, halides, three metallocenes and OsO4), ωB97M-V is off by a mean of 0.31 Å³ (3.6%), which passes the limit of 6% that was set beforehand, as do its trends. It had no case like this one, so this counts as unchecked."], "vertical_ionisation_energy_eV": {"ωB97M-V": 11.35, "PBE0-D3(BJ)": 11.2, "r²SCAN-D4": 11.05, "B2GP-PLYP-D3(BJ)": 11.46, "CCSD(T)": 11.51}, "Hartree–Fock_orbitals_[binding_eV,kinetic_eV,electrons]": [[13.2, 63.9, 2, "moved to the ionisation energy"], [14.1, 57.1, 2], [15.8, 53.1, 2], [15.9, 39.6, 2], [16.4, 41.5, 2], [18.1, 65.9, 2], [18.2, 81.8, 4], [18.9, 70.0, 4], [19.2, 78.7, 4], [19.5, 58.8, 2], [19.9, 69.6, 2], [20.7, 74.5, 4], [22.0, 69.7, 2], [23.7, 54.6, 2], [28.6, 39.6, 2], [37.7, 77.0, 2], [40.5, 68.4, 2], [44.3, 102.3, 6], [308.6, 436.0, 4], [560.6, 794.4, 4], [716.3, 1013.4, 6]], "BEB_cross_section_Å²": {"12 eV": 0.0398, "15 eV": 0.27, "20 eV": 1.35, "30 eV": 4.8, "50 eV": 8.67, "70 eV": 10.3, "100 eV": 10.9, "200 eV": 9.81, "500 eV": 6.35, "1000 eV": 4.0}, "its_peak": {"eV": 106, "Å²": 10.9}, "BEB_rate_coefficient_for_Maxwellian_electrons_m³_per_s": {"kT = 2 eV": {"value": 4.7e-17, "with_the_methods'_highest_and_lowest_ionisation_energies": [4.4e-17, 5.3e-17]}, "kT = 3 eV": {"value": 5.8e-16, "with_the_methods'_highest_and_lowest_ionisation_energies": [5.6e-16, 6.2e-16]}, "kT = 5 eV": {"value": 5.9e-15, "with_the_methods'_highest_and_lowest_ionisation_energies": [5.8e-15, 6e-15]}, "kT = 10 eV": {"value": 4.6e-14, "with_the_methods'_highest_and_lowest_ionisation_energies": [4.5e-14, 4.6e-14]}}, "on_G₀W₀'s_levels": {"G₀W₀_levels_[binding_eV,kinetic_eV,electrons,make-up]": [[11.7, 66.5, 2, "86% O 2p"], [13.0, 62.7, 2, "88% O 2p"], [14.2, 64.9, 2, "62% O 2p"], [14.8, 45.3, 2, "37% C 2p, 28% O 2p"], [15.4, 40.6, 2, "45% C 2p, 28% H 1s"], [16.0, 90.4, 2, "99% F 2p"], [16.4, 79.4, 4, "84% F 2p"], [17.1, 71.4, 2, "65% F 2p"], [17.1, 81.2, 4, "94% F 2p"], [17.3, 48.5, 2, "37% C 2p, 31% O 2p"], [17.5, 64.3, 2, "37% F 2p, 34% O 2p"], [17.8, 62.5, 2, "36% O 2p, 21% F 2p"], [18.6, 65.1, 2, "58% F 2p"], [18.7, 71.9, 2, "75% F 2p"], [20.0, 71.8, 2, "65% F 2p"], [21.5, 53.3, 2, "41% O 2p"], [25.2, 40.6, 2, "46% C 2s, 21% H 1s"], [32.1, 78.3, 2, "66% O 2s, 24% C 2p"], [34.6, 69.0, 2, "55% O 2s, 22% C 2s"], [38.4, 105.6, 4, "88% F 2s"], [39.0, 95.9, 2, "80% F 2s"], [282.3, 435.5, 4, "99% C 1s", "DFT's"], [524.0, 793.8, 4, "100% O 1s", "DFT's"], [674.5, 1012.8, 6, "100% F 1s", "DFT's"]], "BEB_cross_section_Å²": {"12 eV": 0.018, "15 eV": 0.32, "20 eV": 2.07, "30 eV": 6.09, "50 eV": 10.4, "70 eV": 12.0, "100 eV": 12.6, "200 eV": 11.1, "500 eV": 7.13, "1000 eV": 4.48}, "its_peak": {"eV": 102, "Å²": 12.6}, "BEB_rate_coefficient_for_Maxwellian_electrons_m³_per_s": {"kT = 2 eV": 5.8e-17, "kT = 3 eV": 7.8e-16, "kT = 5 eV": 7.8e-15, "kT = 10 eV": 5.8e-14}, "agreement": "Its first level, at 11.67 eV, is 3% above ωB97M-V's vertical ionisation energy. Its peak is 15% above that on Hartree–Fock's levels, and its rate at kT = 3 eV is 34% above theirs."}, "in_ωB97M-V": {"dipole_moment_D": 3.16, "mean_polarisability_Å³": 7.69}, "atoms_in_ωB97X-D3(BJ)_Å": "Si 0.000 0.000 0.000; F -0.117 -1.462 -0.559; F -1.422 0.660 0.086; F 0.875 0.842 -0.999; O -0.741 -1.206 2.444; C 0.286 -0.593 2.522; C 1.146 -0.426 3.736; O 0.801 0.057 1.432; H 0.706 -0.963 4.573; H 2.149 -0.804 3.524; H 1.236 0.636 3.970", "run_times": ["ωB97X-D3(BJ) relaxations of a neutral species, with its vibrations, and its single points in four functionals and with spin–orbit coupling, and its ions at that structure, its Hartree–Fock orbitals and its dipole in small fields, in PySCF (11 atoms): 720 s on 8 vCPUs (AMD EPYC).", "ωB97X-D3(BJ) single points of a neutral and its cation, with the neutral's Hartree–Fock orbitals and G0W0 levels, in PySCF (11 atoms): 77 s on 4 vCPUs (Intel Xeon)."]}